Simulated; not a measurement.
{"formula": "La2O3", "space_group": "P-3m1", "property": "the elastic constants, and the bulk, shear and Young's moduli", "method": {"name": "small strains, starting from the crystal as relaxed in SCAN", "program": "VASP 6.6.1", "run_in": "SCAN", "as_run": ["VASP strained the relaxed crystal, in SCAN."], "by_quantity": ["bulk modulus: SCAN, Hill's mean"], "in_general": "The cell is strained slightly along each independent direction, its atoms are relaxed, and the elastic constants are read from the stresses, in the ground state's own method and magnetic order. The moduli are Hill's means for a dense polycrystal at 0 K. They say how a perfect crystal gives at first, and nothing of when it yields or breaks. Our DFT code, VASP or ABINIT gives the forces and stresses, and our own scripts fit the constants to them. Outside our DFT code they also relax the atoms, and they correct VASP's stress for its cutoff."}, "notes": ["VASP strained the relaxed crystal, in SCAN."], "caution": "Some of these results are doubtful; see the notes after them.", "structure": {"cell": {"a": 3.921, "c": 6.118}, "sites": [["La", "2d", "1/3", "2/3", 0.2462], ["O", "1a", 0, 0, 0], ["O", "2d", "1/3", "2/3", 0.6476]], "relaxed_in": "SCAN", "starting_structure": "a calculated one from the Materials Project"}, "values": {"bulk_modulus_in_GPa": 123, "shear_modulus_in_GPa": 43, "Young's_modulus_in_GPa": 115}, "notes_on_the_results": {"notes": ["Elastic constants in GPa (atoms relaxed under strains of about 1%, x along a and y in the plane of a and b): C₁₁ = 214, C₁₂ = 126, C₁₃ = 86.5, C₃₃ = 135, C₄₄ = 63.4, C₁₄ = 31.9.", "A polycrystal, by Hill's mean: bulk modulus 123 GPa, shear modulus 42.9 GPa, Young's modulus 115 GPa, Poisson's ratio 0.34. The crystal is so anisotropic that the mean is only a rough guide, since Reuss's and Voigt's bounds put the shear modulus between 34.1 and 51.7 GPa."]}, "run_times": {"this_calculation": ["The learned potential PET-OMat, finite-difference Hessian to precondition DFT's relaxation, 4 runs (5 atoms): 10 to 13 s each on 4 vCPUs (Intel Xeon), summing to 46 s.", "VASP, SCAN relaxation in a fixed cell for the elastic constants, 4 runs (5 atoms, 288 k-points): from 1.7 min (3 steps) to 3.3 min (4 steps) on 16 vCPUs, summing to 9.8 min.", "Together these used 2.7 vCPU-hours."]}}